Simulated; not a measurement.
{"formula": "InCmBr6", "space_group": "C2", "property": "refractive index and optical absorption", "method": {"name": "r²SCAN+rVV10 by independent particles, moved to HSE06's gap, without excitons, local fields, phonons or spin–orbit coupling", "program": "dft", "known_error": "We have no test on magnets, and in our tests on 54 other crystals with direct gaps over 1.2 eV, it missed the refractive index measured below the gap by 3% on average."}, "notes": ["In a magnet one shift for all transitions is crude, and those within an ion's own shell, which colour many such crystals, are missing. Local fields would lower the index and the absorption most for light polarised perpendicular to its layers. In our tests on four layered semiconductors, that index less the one within the layers was 0.2 to 0.6 too high, so a large birefringence may be half the real one, and a small one many times too small or of the wrong sign. If p, d or f levels of Cm form a band edge, spin–orbit coupling mixes them, which can brighten a weak or forbidden transition, though not one that parity forbids, and can shrink the spread between polarisations. r²SCAN+rVV10 misplaces the f levels of Cm, so the transitions from or to them are unreliable.", "Spin–orbit coupling, which is left out, narrows the band gap by an estimated 0.15 eV, and may move the onsets by as much.", "The onsets share the error of HSE06's gap. We have no test on such magnets, and in our tests on four magnetic dioxides of actinides HSE06 missed the measured gap by 0.3 eV on average.", "The remaining notes are on the crystal's structure and ground state.", "Nearly all the compounds of Cm from which the hull is built are copies of like elements' compounds, so a missing competing phase is likelier than usual.", "The gap of a halide in r²SCAN+rVV10 is typically 25 to 35% too narrow, by our tests.", "With spin–orbit coupling a gap in r²SCAN+rVV10 is usually too narrow, so it needn't be nearer the real one than the gap without.", "r²SCAN+rVV10 can choose the wrong magnetic order, or give one to a crystal that really has none."], "caution": "The crystal's structure or ground state is in some doubt; see the notes after the results.", "structure": {"cell": {"a": 6.972, "b": 12.083, "c": 6.739, "beta": 109.98}, "sites": [["In", "2a", 0, 0, 0], ["Cm", "2a", 0, 0.668, 0], ["Br", "4c", 0.2359, 0.843, 0.2541], ["Br", "4c", 0.2334, 0.0004, 0.755], ["Br", "4c", 0.2596, 0.6568, 0.7498]], "relaxed_in": "r²SCAN+rVV10", "starting_structure": "a guess, made by putting other elements into another crystal's structure, with its cell estimated from like compounds, by learned potentials and a fit to DFT's volumes"}, "values": {"refractive_index_at_long_wavelengths": 1.96, "electronic_permittivity": 3.83, "refractive_index_at_589_nm": 2.02, "refractive_index_at_589_nm_by_polarisation": {"nearly perpendicular to the ab plane": 1.99, "at 4° from a": 2.03, "along b": 2.03}, "birefringence_at_long_wavelengths": 0.033, "birefringence_at_589_nm": 0.041, "abbe_number": 21, "onset_of_direct_absorption_at_1_per_μm_eV": 3.73, "onset_above_band_gap_eV": 0.17, "onset_of_direct_absorption_at_10_per_μm_eV": 4.14, "direct_absorption_at_589_nm_per_μm": 0, "efficiency_of_an_ideal_solar_cell_0.5_μm_thick_by_direct_absorption_percent": 0.6}, "ground_state": {"method": "r²SCAN+rVV10", "program": "dft", "energy_above_hull_meV_per_atom": 41, "magnetic_order": "ferromagnetic", "kind_of_order_is_decided_in_this_method": false}, "notes_on_the_results": {"notes": ["Every transition is moved up by 0.73 eV, which makes the least direct gap 3.56 eV, as in HSE06. That is also its band gap.", "The transition across r²SCAN+rVV10's least direct gap, at Γ, is weak: its Kane energy 2|p|²/m is 0.53 eV, as a mean over polarisations. The first transition at that point whose mean Kane energy is 1 eV or more lies 0.15 eV higher.", "Some polarisation reaches 1 per μm at 3.66 eV, and at 3.75 eV all of them do, a spread of 0.09 eV. The first polarisation lies perpendicular to the ab plane and the last at 36° from a, 52° apart.", "Up to 11 eV, the mean ε₂, smoothed by 0.1 eV, has peaks of 2.3 at 4.7 eV, 4.4 at 6.7 eV and 6.6 at 8.5 eV.", "The remaining notes are on the crystal's structure and ground state.", "The magnetic order is undecided, since the lowest states are too close to rank with confidence.", "The gap depends on the order: in r²SCAN+rVV10 and on the same k-points, another state, with opposed spins and no net moment, has a gap that is 0.11 eV wider."]}, "run_times": {"this_property": ["HSE06 single point with band energies (8 atoms, 3×3×3 k-mesh, bands at 7 k-points, spin-polarised): 3.1 min on 16 vCPUs (Intel Xeon).", "r²SCAN+rVV10 single point with independent-particle optics, 2 runs (8 atoms, 160 k-points, spin-polarised): 44 s (1 k-point for the optics, 32 empty bands) and 3.7 min (59 empty bands, k·p interpolation between the k-points) on 16 vCPUs (Intel Xeon).", "Together these used 2.0 vCPU-hours."]}}